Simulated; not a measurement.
{"formula": "CaSiO3", "space_group": "P-1", "property": "point defect", "of": {"defect": "O vacancy", "site": ["O", "2i", 0.4124, 0.3836, 0.4058]}, "method": {"name": "DD-RSH-CAM supercell at one k-point, with the atoms relaxed from where r²SCAN left them after a search in PBEsol, and corrected for its size, with r²SCAN's changes of energy in a larger supercell of 180 atoms", "program": "VASP 6.6.1, with our DFT code for the band gap and the permittivities, and pydefect 0.10.1 for the correction", "known_error": "Seven anion vacancies' levels were 0.2 eV from measured ones on average; those tests had no larger supercell and no relaxation in the hybrid."}, "notes": ["In our tests on nine oxides of Zn, Cd or main-group metals, DD-RSH-CAM's gap was always wider than the measured one, by 0.7 eV on average. So this gap may be too wide, and levels may lie nearer one edge or both than is given.", "The remaining notes are on the crystal's structure and ground state.", "A real form can lie above another if it is made at high pressure or temperature. DFT can also misrank two forms, as r²SCAN puts rutile above anatase, and hcp Co above bcc.", "The gap in r²SCAN is typically 20 to 30% too narrow, by our tests."], "caution": "Some of these results are doubtful; see the notes after them.", "structure": {"cell": {"a": 6.654, "b": 6.696, "c": 9.274, "alpha": 69.76, "beta": 83.46, "gamma": 75.98}, "sites": [["Ca", "2i", 0.074, 0.4217, 0.3353], ["Ca", "2i", 0.2378, 0.2553, 0.0006], ["Ca", "2i", 0.4098, 0.768, 0.3525], ["Si", "2i", 0.0432, 0.0218, 0.6986], ["Si", "2i", 0.2704, 0.7737, 0.9844], ["Si", "2i", 0.3929, 0.6609, 0.7063], ["O", "2i", 0.0428, 0.7306, 0.4037], ["O", "2i", 0.1282, 0.6002, 0.0602], ["O", "2i", 0.1367, 0.0044, 0.8627], ["O", "2i", 0.1394, 0.1107, 0.2641], ["O", "2i", 0.2454, 0.9011, 0.6133], ["O", "2i", 0.2677, 0.471, 0.7432], ["O", "2i", 0.3858, 0.8434, 0.0947], ["O", "2i", 0.4124, 0.3836, 0.4058], ["O", "2i", 0.4537, 0.6899, 0.8648]], "relaxed_in": "r²SCAN", "starting_structure": "a measured one from the Crystallography Open Database"}, "values": {"host_band_gap_eV": 8.87, "stable_charges": [2, 0], "further_charges_may_be_stable": true, "transition_levels": [{"charges": "+2/0", "above_valence_band_eV": 4.97, "below_conduction_band_eV": 3.9}]}, "ground_state": {"method": "r²SCAN", "program": "our DFT code", "energy_above_hull_meV_per_atom": 14, "magnetic_order": "none"}, "notes_on_the_results": {"notes": ["Charges from +2 to 0 were calculated, in a supercell of 90 atoms whose images lie 10.5 Å apart. There, at one mean-value k-point, away from Γ, VASP relaxed 20 defect structures with PBEsol, and then, with r²SCAN, the best at each charge that the defect held. A relaxation stops, often at its first step in the second functional, once it is predicted to gain under 4 meV more in the first or 8 meV in the second, and that gain is counted. One that runs out of steps may have up to 50 meV left. The size correction (after Kumagai and Oba) uses a static permittivity of 7.9 to 9.8 by axis. Each of three sites of O had its own search through the charges. The numbers here are for the site O8, on which the defect costs least in r²SCAN, to within 0.1 eV, in mid-gap. Of the nine sites that O has, only three were calculated.", "VASP then relaxed the perfect cell and three of the defect's structures in DD-RSH-CAM, on the same lattice. The perfect cell's atoms moved by up to 0.07 Å, which gained 0.61 eV, and the defect's structures were given the same moves beforehand. The valence-band top is the perfect cell's highest level, moved by r²SCAN's step from its k-point to the true top. The gap of 8.87 eV is DD-RSH-CAM's by our DFT code on r²SCAN's structure, plus the 0.01 eV by which relaxing widened it at the cell's k-point. DD-RSH-CAM's share of exact exchange falls from 100% at short range to 36% at long range, which is the inverse of the crystal's electronic permittivity, and is half way between at 0.3 Å.", "With r²SCAN, VASP also relaxed the states that are stable or nearly so in a larger supercell, of 180 atoms whose images lie 13.3 Å apart, and corrected them likewise. That changed their energies by −0.07 eV at +2, −0.04 eV at +1 and 0.00 eV at 0. DD-RSH-CAM wasn't run in that cell, and its energies at those charges are given the same changes.", "As the Fermi level rises through the gap, the defect's charge goes from +2 to 0. (+2/0) lies 4.97 eV above the valence-band top and 3.90 eV below the conduction-band bottom. It takes more than one electron at once (negative U), and there the charge +1 lies 0.24 eV higher. No negative state was found to be stable in the gap.", "Counting from the valence-band top, the study from r²SCAN's energies, in HSE06's gap of 6.6 eV, has (+2/0) at 3.20 eV. That puts (+2/0) 3.39 eV below HSE06's conduction-band bottom.", "At a charge of +2, one O atom nearby moves 2.3 Å, into the empty site (so that the vacancy is then on that atom's site), and then has 1 Si at 1.55 Å, while 2 other O atoms move 1.3 to 1.8 Å. At a charge of 0, one O atom nearby moves 2.4 Å, into the empty site (so that the vacancy is then on that atom's site), and then has 1 Si at 1.62 Å and 3 Ca at 2.37 to 2.42 Å.", "The defect's own relaxation in DD-RSH-CAM gained 0.10 eV at +2, 0.05 eV at +1 and 0.04 eV at 0.", "The following capture's numbers are only for information, and aren't settled, since one of its two states isn't counted as stable. At a charge of 0 the defect can capture a hole from the valence-band top, which frees 4.73 eV. The atoms then move, by 2.3 amu^½ Å in mass-weighted distance, and give 1.61 eV to phonons, so the emission peaks at 3.11 eV. Of that relaxation, 0.43 eV is the correction for the cell's size, mostly for the ions' polarisation beyond it. The motion and its forces are only those within the cell. By the forces that set off that motion, the phonons' mean energy is 74 meV, and so the Huang–Rhys factor is 22. That makes the band 0.81 eV wide at half its height in the cold, and 0.86 eV at 300 K. The two states' parabolas cross 1.5 eV up, which is the classical barrier to capture without light. Any error in DD-RSH-CAM's gap passes into these energies. This capture is at the level (+1/0), 4.73 eV above the valence-band top and 4.14 eV below the conduction-band bottom. That isn't among the levels above, since the state at a charge of +1 misses being stable by 0.24 eV where it comes nearest. In that state, with one unpaired electron and 60% of the atoms' spin on one Si and one O, one O atom nearby moves 2.5 Å, into the empty site (so that the vacancy is then on that atom's site), and then has 1 Si at 1.56 Å.", "No run was made at a negative charge, since the search stops where PBEsol shows no level of the defect's own for more electrons, so such a state isn't ruled out.", "The levels on the other sites are only for information, and are from r²SCAN's energies in the first supercell, counted from HSE06's valence-band top. On O2 it costs 0.03 eV more in mid-gap, and has (+2/0) at 3.20 eV. On O9 it costs 0.08 eV less in mid-gap, and has (+2/0) at 2.46 eV. Another site is within 0.1 eV of the cheapest somewhere in the gap, and its donor and deepest levels may differ from the reported site's by over 0.25 eV, so the real crystal may have both sites' levels.", "At a charge of +2 and 0 the vacancy has moved from the site that is named to a neighbouring one, which may be of another kind. Only the nearest neighbours are listed, so longer bonds may be left out. An element's sites are numbered in the order in which the structure lists them.", "The remaining notes are on the crystal's structure and ground state.", "The crystal lies 14 meV per atom above another structure of this formula, a measured one (COD 9005777) in space group P-1 too but with its atoms arranged differently."]}, "run_times": {"this_property": ["Our DFT code, r²SCAN DFPT permittivity and Born charges with their ground state (30 atoms, 32 k-points, further k-points of its own for the field's response): 17 s on 16 vCPUs (AMD EPYC).", "Our DFT code, RPA@r²SCAN dielectric matrix at one q-point with its ground state (30 atoms, 2 k-points, 1,568 empty bands, 150 eV screening cutoff): 45 s on 16 vCPUs (AMD EPYC).", "Our DFT code, DD-RSH-CAM single point (30 atoms, 18 k-points): 2.1 min on 16 vCPUs (AMD EPYC).", "Our DFT code, DD-RSH-CAM's screened stand-in single point with band energies (30 atoms, 18 k-points, bands at 6 k-points): 3.5 min on 16 vCPUs (AMD EPYC).", "Our DFT code, r²SCAN single point (30 atoms, 32 k-points): 10 s on 16 vCPUs (AMD EPYC).", "Our DFT code, HSE06 single point with band energies (30 atoms, 18 k-points, bands at 6 k-points): 2.8 min on 16 vCPUs (AMD EPYC).", "Our DFT code, r²SCAN single point with band energies (30 atoms, 60 k-points, bands at 4 k-points): 13 s on 16 vCPUs (AMD EPYC).", "Our DFT code, r²SCAN DFPT Γ-point phonons, permittivity and Born charges with their ground state (30 atoms, 32 k-points, further k-points of its own for the field's response): 1.9 min on 16 vCPUs (AMD EPYC).", "pydefect, finite-size charge corrections, 24 runs: 2 to 3 s each on 4 vCPUs, summing to 57 s.", "Its runs, timed or not, include those on the perfect crystal, and the semilocal search for the defect's structures."]}}